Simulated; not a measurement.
{"step": "Pt(acac)2* → Pt(CH3C(O)CHC(CH2)O)(acac)* + H*", "abbreviations": {"acac": "acetylacetonate, C5H7O2"}, "face": "PtSi(011)", "about": "Part of a network of reactions for the thermal atomic layer deposition of PtSi on itself. The slab was cut from the crystal at rev-vdW-DF2's lattice (a = 5.657, b = 3.626, c = 5.967 Å), and is 8.2 Å thick, with its lowest 50% of atoms held and Si outermost. In rev-vdW-DF2 it had the lowest surface energy of 37 endings of 9 low-index faces that aren't polar, each in its smallest cell, at chemical potentials midway between those of the film's equilibria with its two neighbouring solids. In rev-vdW-DF2's tests of this slab with Cl, CO and an adatom, a finer k-mesh than the energies' moved an energy of adsorption by up to 0.02 eV (1.4%), and more held layers by 0.11 eV (9.7%), where the percentages are of those energies' mean size.", "method": "Plane-wave PAW DFT in our DFT code. rev-vdW-DF2 made the structures and vibrations, from starts that learned potentials proposed, and r²SCAN+rVV10, optB88-vdW and RPBE are single points on those structures. optB88-vdW is close kin to rev-vdW-DF2, so their agreement shows little, and RPBE has no dispersion, so it binds large fragments too weakly. A star marks what is adsorbed. Each fragment is alone in its cell on a clean face, where a film that grows is crowded and rough. Energies are electronic, with no zero-point energy unless they say so. The slab is Pt48Si48, with its lowest 48 atoms held, in a cell of 1.58 nm² by 25 Å, with a dipole correction. Its k-mesh is 2×2 shifted for structures and 2×2 shifted for energies, which are extrapolated from a Gaussian smearing of 0.2 eV. Each energy had a search for lower electronic states. rev-vdW-DF2's also tested for a magnet, and the other methods have spin only where it found one. Wavenumbers are with the slab held still, so by the reduced mass the stretch of a bond to one of its atoms is too low, by up to about half where that atom is much the lighter. Reactants and products are each at their lowest found, and apart, from runs that aren't among those timed here. For a metal complex that any cycle doses, a whole silane, H2, O2, O3 and N2O, that is only among the forms in which it lands from the gas. Free molecules and solids were relaxed in rev-vdW-DF2 too, in cells and meshes of their own, and each method has one cutoff for them and the slab. Atoms count as bonded within 1.22 times the sum of their covalent radii plus 0.1 Å, and hollows of different stacking aren't told apart.", "search": "The learned potential PET-MAD began 18 scans and 40 guesses with the bonds half made, and refined the lowest, which it also tried at 24 other places. Another learned potential climbed from 32 copies of the lowest tops. DFT tried 3 of the lowest paths, and a lower one may exist. Moves between sites and conformers are taken to be faster than the step. One calculator jumped between all these structures, which is the likely cause of any warning on its trajectory's energy.", "known_errors": ["Against 15 barriers of small molecules on Ru, Rh, Ir and NiAl, derived from measurements (three are those of functionals that match molecular beams, one of them RPBE), the mean absolute error was 0.41 eV (46% of the mean size) in rev-vdW-DF2, 0.50 (55%) in r²SCAN+rVV10, 0.35 (39%) in optB88-vdW and 0.16 (18%) in RPBE. On average rev-vdW-DF2 put the 7 from the gas 0.56 eV (77%) too low, the 5 splittings on the surface 0.29 eV (31%) too low and the 3 recombinations 0.28 eV (22%) too high. In rev-vdW-DF2, 29 differences between them of over 0.2 eV (0.87 on average) were 58% off, and 86% had the right sign. So rev-vdW-DF2 missed our pass mark (0.2 eV and 25%, with differences under 50% off and 85% right in sign). RPBE met it. Trends between faces are barely tested. No measured case had a halogen, a precursor or a large ligand, or was on Mo or a silicide.", "In all 26 whole reactions that were checked against tabulated enthalpies (of metal halides, carbonyls and RuO₄), all four methods put the way from the gaseous precursor to the film too far uphill, by a mean 1.6 to 1.9 eV a molecule (47% to 57% of the mean size). Their spread doesn't show this error, and how it's shared among the steps is unknown.", "A random 162 steps were searched again on PET-MAD alone, about three times as hard and from another seed. In rev-vdW-DF2 its top was over 0.1 eV lower (about 14% of a typical barrier) in 24, and that much higher in 11. Only 10 of the lower ones were converged saddles that lead to the products, and those were at most 0.5 eV lower.", "As a test of the program alone, VASP made r²SCAN+rVV10 single points on the same structures for 1099 steps of smaller fragments without spin. Its barriers differed from our DFT code's by a mean 0.004 eV (0.6% of their mean size), and by at most 0.03."], "outcome": "The top is a saddle that was converged on DFT's forces, with a negative curvature along its mode. DFT relaxations from its two sides gave the structures before and after it. Those could stop at 0.05 eV/Å, so either may be a shelf and no true minimum.", "top_above_the_reactants_eV": {"rev-vdW-DF2": 0.94, "r²SCAN+rVV10": 0.92, "optB88-vdW": 1.07, "RPBE": 1.63, "range": "0.71 eV, 62% of their mean size (0.15 eV without RPBE)"}, "top_above_the_free_molecule_eV": {"rev-vdW-DF2": -1.17, "r²SCAN+rVV10": -1.69, "optB88-vdW": -1.24, "RPBE": 1.22, "range": "2.91 eV, 219% of their mean size (0.52 eV without RPBE)", "signs": "differ, but only by RPBE's"}, "reaction_energy_eV": {"rev-vdW-DF2": -2.68, "r²SCAN+rVV10": -3.15, "optB88-vdW": -2.63, "RPBE": -2.43, "range": "0.72 eV, 26% of their mean size (0.52 eV without RPBE)", "signs": "agree"}, "rates": {"about": "By transition-state theory, at kT/h over the highest in free energy of the top and the two sides, with no tunnelling, diffusion or count of equivalent paths. Where two fragments meet, a constant is per site, and is to be multiplied by both coverages. The adsorbate's atoms vibrate harmonically on a rigid slab, with imaginary modes and those under 50 cm⁻¹ raised to that, which understates the entropy of what is loosely bound.", "°C": [200, 300, 400], "forward": {"rev-vdW-DF2_zero_point_change_to_the_top_eV": -0.17, "rev-vdW-DF2_prefactor_over_the_top_at_300_°C_per_s": "6.7e+10", "log10_rate_constant_per_s": {"rev-vdW-DF2": [2.6, 4.0, 5.0], "r²SCAN+rVV10": [2.8, 4.2, 5.2], "optB88-vdW": [1.3, 2.9, 4.1], "RPBE": [-4.7, -2.0, -0.1], "range": [7.5, 6.2, 5.3], "range_without_RPBE": [1.5, 1.3, 1.1]}}, "backward": {"rev-vdW-DF2_zero_point_change_to_the_top_eV": -0.1, "rev-vdW-DF2_prefactor_over_the_top_at_300_°C_per_s": "6.0e+12", "log10_rate_constant_per_s": {"rev-vdW-DF2": [-24.7, -18.2, -13.5], "r²SCAN+rVV10": [-29.6, -22.1, -16.9], "optB88-vdW": [-25.5, -18.8, -14.1], "RPBE": [-29.4, -22.0, -16.8], "range": [4.9, 3.9, 3.4], "range_without_RPBE": [4.9, 3.9, 3.4]}}, "from_the_gas": {"about": "Of an ideal gas that is trapped at every collision, and then either leaves or takes this step, on 15 sites a nm².", "collisions_per_site_and_s_at_10_Pa": [4100.0, 3700.0, 3400.0], "log10_chance_per_collision": {"rev-vdW-DF2": [0.0, 0.0, 0.0], "r²SCAN+rVV10": [0.0, 0.0, 0.0], "optB88-vdW": [0.0, 0.0, 0.0], "RPBE": [-18.6, -16.6, -15.1], "range": [18.6, 16.6, 15.1], "range_without_RPBE": [0.0, 0.0, 0.0]}}}, "in_rev-vdW-DF2": {"apart": {"Pt(acac)2*": "Pt to 1 Pt and 1 Si; O to 1 Si", "Pt(CH3C(O)CHC(CH2)O)(acac)*": "Pt to 1 Pt and 1 Si; C to 1 Si; O to 1 Si (×2)", "H*": "H to 1 Si"}, "along_the_path": {"before": {"eV_against_the_top_on_the_structures_mesh": -0.83, "parting_C2–H5_Å": 1.1, "bonded": "Pt to 1 Si; C to 1 Si (×2)"}, "top": {"eV_against_the_top_on_the_structures_mesh": 0.0, "parting_C2–H5_Å": 1.59, "bonded": "Pt to 1 Si; H to 1 Si; C to 1 Si (×2)"}, "after": {"eV_against_the_top_on_the_structures_mesh": -0.82, "parting_C2–H5_Å": 3.21, "bonded": "Pt to 1 Si; H to 1 Si; C to 1 Si (×2)"}}, "at_the_top": {"bonds_to_the_slab_Å": {"Pt1–Si(s)": [2.48], "H5–Si(s)": [1.74], "C8–Si(s)": [2.16], "C22–Si(s)": [2.16]}, "own_bonds_Å": {"C2–C6": 1.41, "Pt1–O7": 2.0, "C6–O7": 1.32, "C6–C8": 1.49, "C8–C10": 1.43, "C10–C11": 1.5, "Pt1–O15": 2.01, "C10–O15": 1.28, "C16–C20": 1.5, "Pt1–O21": 2.02, "C20–O21": 1.27, "C20–C22": 1.45, "C22–C24": 1.46, "C24–C25": 1.49, "Pt1–O29": 2.03, "C24–O29": 1.28}, "bader_charge_e": -0.64, "bader_charges_e": {"Pt1": 0.82, "C2": -0.07, "C6": 0.64, "O7": -1.01, "C8": -0.34, "C10": 0.73, "C11": 0.01, "O15": -1.03, "C16": 0.01, "C20": 0.78, "O21": -1.03, "C22": -0.36, "C24": 0.77, "C25": 0.01, "O29": -1.02}, "work_function_eV": {"clean": 5.07, "with_it": 3.83}, "largest_move_of_a_slab_atom_Å": 0.19, "wavenumbers_cm-1": "1138i 42 49 67 71 75 85 90 103 116 125 132 151 174 188 205 223 228 257 269 273 276 295 315 320 398 425 445 469 492 528 556 599 607 619 666 691 708 811 826 829 915 920 924 948 966 978 988 995 999 1008 1010 1035 1153 1154 1180 1225 1263 1324 1338 1344 1347 1363 1387 1390 1398 1402 1415 1420 1422 1450 1453 1468 1493 2921 2926 2936 2987 2988 3005 3018 3022 3022 3028 3036 3040 3119", "structure_Å": "Pt1 0.00 0.00 2.33; C2 3.99 1.44 2.40; H3 4.47 2.42 2.44; H4 4.39 0.68 3.06; H5 4.94 0.83 1.28; C6 2.59 1.42 2.25; O7 1.98 0.26 2.45; C8 1.84 2.68 1.98; H9 2.46 3.57 2.12; C10 0.48 2.88 2.41; C11 -0.03 4.27 2.64; H12 0.58 5.03 2.14; H13 -0.02 4.47 3.73; H14 -1.07 4.35 2.29; O15 -0.38 1.96 2.57; C16 -4.12 -1.24 2.54; H17 -4.48 -0.22 2.33; H18 -4.36 -1.49 3.59; H19 -4.64 -1.96 1.89; C20 -2.64 -1.30 2.35; O21 -2.00 -0.21 2.49; C22 -2.03 -2.58 2.04; H23 -2.68 -3.43 2.27; C24 -0.63 -2.87 2.33; C25 -0.22 -4.29 2.53; H26 0.83 -4.43 2.25; H27 -0.85 -4.97 1.93; H28 -0.33 -4.55 3.60; O29 0.30 -2.00 2.48; Si(s) 0.16 -0.20 -0.14; Si(s) 6.02 0.31 0.03; Si(s) 1.44 3.07 -0.11; Si(s) -2.25 -2.73 -0.10"}}, "run_times": ["a search for a fragment's poses with the learned potential PET-MAD (125 atoms): 2,326 s on 16 vCPUs (AMD EPYC).", "a search for a step's saddles with the learned potential PET-MAD (125 atoms): 1,810 s on 16 vCPUs (AMD EPYC).", "rev-vdW-DF2 search for a saddle and its ends in our DFT code, with the learned potential PET-MAD choosing the steps (125 atoms): 1,368 s on 16 vCPUs (AMD EPYC).", "rev-vdW-DF2 relaxation of a slab in our DFT code (96 atoms): 43 s on 16 vCPUs (AMD EPYC).", "rev-vdW-DF2 single point on a slab in our DFT code, with a search for lower electronic states, 3 runs (96 to 125 atoms): 25 to 399 s each on 16 vCPUs (AMD EPYC).", "r²SCAN+rVV10 single point on a slab in our DFT code, with a search for lower electronic states, 2 runs (96 to 125 atoms): 137 to 182 s each on 16 vCPUs (AMD EPYC).", "optB88-vdW single point on a slab in our DFT code, with a search for lower electronic states, 2 runs (96 to 125 atoms): 42 to 57 s each on 16 vCPUs (AMD EPYC).", "RPBE single point on a slab in our DFT code, with a search for lower electronic states, 2 runs (96 to 125 atoms): 25 to 35 s each on 16 vCPUs (AMD EPYC).", "searches for saddles and their ends with a learned potential, and not DFT (125 atoms): 9 s on one shared H100.", "rev-vdW-DF2 force constants of an adsorbate by finite differences in our DFT code, 5 runs (125 atoms): 668 to 3,332 s each on 16 vCPUs (AMD EPYC, Intel Xeon)."]}